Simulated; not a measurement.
{"formula": "Pd(IO3)2", "space_group": "Pbca", "property": "the gap and the moments in a hybrid functional", "method": {"name": "a hybrid functional, starting from the crystal as relaxed in r²SCAN+rVV10", "program": "dft", "settings": {"hybrid": "r2SCANh"}, "run_in": "r²SCANh", "as_run": ["The DFT code calculated the crystal as relaxed in r²SCAN+rVV10, with no atom moved, in r²SCANh, which has 10% exact exchange at every range, with the rest of exchange and correlation from r²SCAN."], "in_general": "Bands and any moments are made self-consistent in the hybrid from the ground state's magnetic order, with atoms held and without spin–orbit coupling. The less a crystal screens, the more exact exchange it needs. In our tests against 125 nonmagnetic solids' measured gaps, HSE06 was mostly nearer where PBE0 gave under 5 eV, which averaged 0.5 too wide. PBE0 was nearer above. Beyond 6.5 eV both fell short. The DFT code gives the levels and the moments, and our own scripts find the band edges among them."}, "notes": ["The DFT code calculated the crystal as relaxed in r²SCAN+rVV10, with no atom moved, in r²SCANh, which has 10% exact exchange at every range, with the rest of exchange and correlation from r²SCAN."], "structure": {"cell": {"a": 5.858, "b": 5.947, "c": 14.876}, "sites": [["Pd", "4a", 0, 0, 0], ["I", "8c", 0.0355, 0.076, 0.3482], ["O", "8c", 0.1178, 0.6764, 0.6054], ["O", "8c", 0.1849, -0.0138, 0.4495], ["O", "8c", 0.2429, 0.7216, 0.2853]], "relaxed_in": "r²SCAN+rVV10", "starting_structure": "a measured one from the Crystallography Open Database"}, "values": {"band_gap_by_r²SCANh_in_eV": 2.36}, "notes_on_the_results": {"notes": ["Band gap (r²SCANh): 2.36 eV, indirect, from the zone-boundary point k = (0.5, 0.5, 0.5) to a point near k = (0, 0.25, 0). The least direct gap is 2.53 eV, at a point near k = (0, 0.19, 0). r²SCAN+rVV10's own gap is 1.37 eV, and its least direct gap is 1.53 eV. Here k is in the reciprocal axes of the conventional cell."]}, "run_times": {"this_calculation": ["r²SCANh single point with band energies (36 atoms, 36 k-points, bands at 7 k-points): 4.7 min on 32 vCPUs (Intel Xeon)."]}}